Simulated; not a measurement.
{"formula": "Cu3TaTe3S", "space_group": "R3m", "property": "Raman spectrum", "method": {"name": "harmonic modes at Γ, from force constants by displacements in r²SCAN+rVV10, and Born charges and Raman tensors by perturbation theory in r²SCAN, with Placzek's formula for a powder's areas at 532 nm and 300 K, off resonance", "program": "The DFT code, with our own scripts for the modes, their symmetries and their areas", "known_error": "In our tests on 40 insulators, half of 110 measured Raman lines were met within 1.4%, and nine in ten within 7%; the line of largest area was the one that is measured strongest in 8 of 10 crystals (whose spectra we took from memory), and no efficiency was set against a measured one."}, "notes": ["Strongest means of largest area. Widths aren't calculated, and a narrow line may stand taller.", "Only a few kinds of bond are examined in naming a mode's motion, so it may also stretch others.", "Copper's filled 3d levels lie too high in r²SCAN, which often makes the gap far too narrow, so the electrons' response may be several times too large.", "Stability away from Γ wasn't calculated.", "The values leave out spin–orbit coupling.", "The remaining notes are on the crystal's structure and ground state.", "r²SCAN+rVV10 puts Cu's and Ag's filled d levels too high, so such a compound's gap is typically 0.6 to 1.1 eV too narrow, and can close."], "caution": "Some of these results are doubtful; see the notes after them.", "structure": {"cell": {"a": 8.12, "c": 10.245}, "sites": [["Cu", "9b", 0.161, 0.839, 0], ["Ta", "3a", 0, 0, 0.1705], ["Te", "9b", 0.1776, 0.8224, 0.2544], ["S", "3a", 0, 0, 0.9452]], "relaxed_in": "r²SCAN+rVV10", "starting_structure": "a calculated one, made by putting other elements into a structure from the Materials Project or the Crystallography Open Database and relaxing it with the learned potential PET-OMat"}, "values": {"lines_allowed_by_symmetry": 12, "strongest_line_cm-1": 202, "strongest_line_percent_of_area": 45, "strongest_line_efficiency_1e-9_per_cm_per_sr": 5600, "total_efficiency_1e-9_per_cm_per_sr": 12000, "lines": [{"frequency_cm-1": 71, "symmetry": "E", "area_percent_of_strongest": 3, "kinetic_energy_and_motion": "Te 48%, Cu 47%"}, {"frequency_cm-1": 106, "symmetry": "A1", "area_percent_of_strongest": 26, "kinetic_energy_and_motion": "Ta 49%, Te 37%"}, {"frequency_cm-1": 109, "symmetry": "E", "area_percent_of_strongest": 40, "kinetic_energy_and_motion": "Te 58%, Ta 21%, Cu 19%"}, {"frequency_cm-1": 134, "symmetry": "E", "area_percent_of_strongest": 7, "kinetic_energy_and_motion": "Cu 78%"}, {"frequency_cm-1": 139, "symmetry": "A1", "area_percent_of_strongest": 3, "kinetic_energy_and_motion": "Cu 86%"}, {"frequency_cm-1": 147, "symmetry": "E", "area_percent_of_strongest": 21, "kinetic_energy_and_motion": "Te 56%, Cu 40%"}, {"frequency_cm-1": 163, "symmetry": "A1", "area_percent_of_strongest": 2, "kinetic_energy_and_motion": "Cu 72%, Te 28%"}, {"frequency_cm-1": 168, "symmetry": "E", "area_percent_of_strongest": 3, "kinetic_energy_and_motion": "Cu 65%, Te 31%"}, {"frequency_cm-1": 202, "symmetry": "A1", "area_percent_of_strongest": 100, "kinetic_energy_and_motion": "Te 75%"}, {"frequency_cm-1": 231, "symmetry": "E", "area_percent_of_strongest": "<1", "kinetic_energy_and_motion": "Te 44%, Ta 39%"}, {"frequency_cm-1": 257, "symmetry": "E", "area_percent_of_strongest": 6, "kinetic_energy_and_motion": "S 82%; stretches Cu–S"}, {"frequency_cm-1": 398, "symmetry": "A1", "area_percent_of_strongest": 13, "kinetic_energy_and_motion": "S 86%; stretches Ta–S"}], "optical_modes_by_where_symmetry_allows_them": {"Raman and infrared": "5A1 + 7E", "neither Raman nor infrared": "2A2"}, "mean_electronic_permittivity": 8.18}, "ground_state": {"method": "r²SCAN+rVV10", "program": "dft", "energy_above_hull_meV_per_atom": 18, "magnetic_order": "none"}, "notes_on_the_results": {"notes": ["In the vibration at 202 cm⁻¹, with the largest move of an atom taken as 0.1 Å, the first-order changes of length include +0.03 Å for Cu–S (2.33 Å long), −0.06 to −0.04 Å for Cu–Te (2.59 to 2.62 Å long, and changing most at 2.59) and −0.12 Å for Ta–Te (2.64 Å long).", "With a least direct gap of only 1.80 eV in r²SCAN+rVV10, the Raman strengths are rough, and in our test a gap of 1.2 eV gave ZnO the wrong strongest line. They grow fast as a gap narrows, so any error in the gap shows in them, and a laser of 2.33 eV that is near the real gap, or above it, gives other strengths, by resonance.", "Polar modes are given at their transverse frequencies, with only the Raman area that is scattered within about 15 cm⁻¹ of those. Their longitudinal and oblique waves scatter at other frequencies, up to 403 cm⁻¹, and are left out of the lines, the total and the shares."]}, "run_times": {"this_property": ["r²SCAN+rVV10 finite-difference Γ-point phonons with their ground state (8 atoms, 108 k-points): 46 s on 16 vCPUs (AMD EPYC).", "r²SCAN DFPT permittivity and Born charges with their ground state (8 atoms, 108 k-points, further k-points of its own for the field's response): 17 s on 16 vCPUs (AMD EPYC).", "r²SCAN DFPT Raman tensors and χ⁽²⁾ with their ground state (8 atoms, 4×4×4 k-mesh, 7×7×7 k-mesh for the density and further k-points of its own for the field's response): 95 s on 16 vCPUs (AMD EPYC).", "Together these used 42 vCPU-minutes."]}}